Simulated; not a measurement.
{"formula": "Ca2SiO4", "space_group": "P2_1/c", "property": "core-level shift in X-ray photoemission", "of": {"line": "Ca 2p", "reference": "calcium, in space group 225"}, "method": {"name": "r²SCAN without spin–orbit coupling, with a core electron taken out of one atom in a supercell of 56 atoms, and the valence electrons relaxed (ΔSCF). Our own script subtracts the reference crystal's result", "program": "VASP 6.6.1, with our DFT code and pydefect 0.10.1 for a charged supercell's images", "known_error": "In our tests on 16 lines of oxides with a gap, 11 shifts were 0.4 to 1.5 eV above the measured ones, by 1.1 on average, and the others, which were Ti's and those of the narrow-gap Bi₂O₂Se, were up to 0.8 below them."}, "notes": ["The hole leaves the supercell charged. The screening part includes a correction of +0.75 eV for its periodic images, with the electrons' permittivity of 3.1 that our DFT code gives in r²SCAN.", "Counted from the valence band's top, as the known error's measurements of such crystals are too, a shift tells as much of that top as of the atom's charge. Counted from the Fermi level, as most spectra are, the line would lie higher by up to that top's real distance from the conduction band. The top is r²SCAN's, whose error differs between kinds of state, so a small shift between two crystals with unlike tops may be the functional's.", "The sites of Ca are numbered as the structure lists them, and a value without a site is the mean over its atoms.", "A positive shift is a higher binding energy than the reference's. The initial-state part is from the level's depth in the ground state, and the screening part is positive where the hole is screened less well than in the reference. Satellites, vibrations and surfaces are left out.", "The level's depth is from the crystal's own cell, and the screening part from two runs of the supercell with the same settings, with the hole and without. There the hole's atom is a species of its own, and the others may have softer PAW files.", "The reference was calculated at its measured structure.", "The remaining notes are on the crystal's structure and ground state.", "A real form can lie above another if it is made at high pressure or temperature. DFT can also misrank two forms, as r²SCAN puts rutile above anatase, and hcp Co above bcc.", "The gap in r²SCAN is typically 20 to 30% too narrow, by our tests."], "structure": {"cell": {"a": 5.505, "b": 6.738, "c": 10.387, "beta": 117.03}, "sites": [["Ca", "4e", 0.017, 0.0023, 0.2985], ["Ca", "4e", 0.2952, 0.6562, 0.5688], ["Si", "4e", 0.3494, 0.2184, 0.5817], ["O", "4e", 0.1499, 0.1679, 0.1375], ["O", "4e", 0.2752, 0.1704, 0.9271], ["O", "4e", 0.2755, 0.5138, 0.0583], ["O", "4e", 0.3287, 0.7501, 0.3066]], "relaxed_in": "r²SCAN", "starting_structure": "a measured one from the Crystallography Open Database"}, "values": {"binding_energy_from_the_valence_band_top_eV": 344.47, "binding_energy_shift_eV": -1.73, "initial_state_part_eV": -4.58, "screening_part_eV": 2.86, "binding_energy_from_the_valence_band_top_by_site_eV": {"Ca1": 344.4, "Ca2": 344.54}, "binding_energy_shift_by_site_eV": {"Ca1": -1.8, "Ca2": -1.66}, "initial_state_part_by_site_eV": {"Ca1": -4.7, "Ca2": -4.47}, "screening_part_by_site_eV": {"Ca1": 2.9, "Ca2": 2.81}, "counted_from": "the valence band's top", "reference_counted_from": "the Fermi level"}, "ground_state": {"method": "r²SCAN", "program": "our DFT code", "energy_above_hull_meV_per_atom": 14, "magnetic_order": "none"}, "notes_on_the_results": {"notes": ["The remaining notes are on the crystal's structure and ground state.", "The crystal lies 14 meV per atom above another structure of this formula, a measured one (COD 9014595) in space group Pnma."]}, "run_times": {"this_property": ["Our DFT code, r²SCAN DFPT permittivity and Born charges with their ground state (28 atoms, 30 k-points, 30-point k-mesh for the density and further k-points of its own for the field's response): 10 s on 16 vCPUs (AMD EPYC).", "pydefect, image-charge correction: 2 s on 4 vCPUs (AMD EPYC).", "Its runs, timed or not, include those on its reference."]}}